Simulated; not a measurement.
{"formula": "Y3O3Se", "space_group": "R-3", "property": "relaxed structure and formation energy", "method": {"name": "r²SCAN", "program": "dft", "known_error": "On oxides and halides in our tests, it missed measured formation enthalpies by 0.07 eV per atom and volumes by 1% on average. Its competing phases and elements may have used any of our builds. Put on one zero, their energies agreed within 0.13 meV per atom in nine of ten, but about one magnetic run in fifty ended in another state."}, "notes": ["A learned potential took the relaxation's first steps, and DFT finished it. No distortion of lower symmetry was looked for, except any that an order of spins or orbitals brings, so the crystal may be unstable against one.", "The hull is built from a list of measured and predicted phases of these elements, in the same method. Most of those were relaxed by a learned potential and then loosely by DFT, which in a few left the potential's cell as it was.", "In our tests the cohesive energies of 22 transition metals missed by 0.4 eV per atom on average, and a compound carries its elements' errors in proportion.", "The formation energy is relative to hcp Y (ferromagnetic in r²SCAN, unlike the real metal; the moments lower that metal by about 40 meV per Y atom), O₂ molecules and trigonal Se.", "Our list of phases has no other structure of this formula, so none was compared."], "caution": "Some of these results are doubtful; see the notes after them.", "structure": {"cell": {"a": 6.583, "c": 20.246}, "sites": [["Y", "18f", -0.0001, 0.3304, 0.4038], ["O", "18f", 0.0001, 0.3325, 0.6241], ["Se", "6c", 0, 0, 0.1667]], "relaxed_in": "r²SCAN", "before_relaxation": {"source": "a calculated one from the Alexandria database", "space_group": "R-3", "cell": {"a": 6.63, "c": 20.386}, "sites": [["Y", "18f", 0, 0.3307, 0.404], ["O", "18f", 0.0003, 0.3324, 0.6238], ["Se", "6c", 0, 0, 0.1667]]}}, "values": {"formation_energy_eV_per_atom": -3.331, "energy_above_hull_meV_per_atom": 34, "cohesive_energy_eV_per_atom": 6.68, "band_gap_eV": 0.67, "gap_is_direct": false, "least_direct_gap_eV": 1.13, "density_g_per_cm3": 5.16, "volume_Å3_per_atom": 18.09, "magnetic_order": "none", "dimensions_of_bonding": 3, "is_polar": false, "nearest_neighbours_Å": {"Y–O": 2.25, "Y–Se": 2.94}, "neighbours": {"Y": "4 O (2 at 2.25 and 2 at 2.29 Å) and 2 Se at 2.94 Å [distorted YO₄Se₂ trigonal prism]", "O": "4 Y (2 at 2.25 and 2 at 2.29 Å)", "Se": "6 Y at 2.94 Å"}, "shortest_distances_of_other_pairs_Å": {"Y–Y": 3.59}, "lowest_mixture_of_other_formulas": [{"formula": "Y2O2Se", "space_group": "P-3m1", "share_of_atoms": 0.714, "formation_energy_eV_per_atom": -3.421, "structure_is_from": "the Materials Project"}, {"formula": "Y2O3", "space_group": "Ia-3", "share_of_atoms": 0.238, "formation_energy_eV_per_atom": -3.871, "structure_is_from": "the Materials Project"}, {"formula": "Y", "share_of_atoms": 0.048}], "energy_above_that_mixture_meV_per_atom": 34}, "notes_on_the_results": {"notes": ["With a gap as narrow as this crystal's, r²SCAN can put the wrong valley lowest, as it does in Ge.", "Through its 4 O and 2 Se, Y shares edges with 8 Y, and corners with 6 Y (Y–O/Se–Y 99 to 179°).", "The relaxed crystal is itself among the listed phases, one from Alexandria.", "No moments survive from a start with parallel spins.", "The band gap is indirect, from the zone-boundary point k = (0.5, 0, 0.5) to the zone-boundary point k = (0, 0, 1.5). The least direct gap lies at the zone-boundary point k = (0, 0, 1.5). Here k is in the reciprocal axes of the conventional cell.", "At its size, the gap in r²SCAN is typically 20 to 40% too narrow, by our tests, and can be under half the real one."]}, "run_times": {"relaxation_and_ground_state": ["The learned potential PET-MAD, first guess at the structure, which DFT may not use (14 atoms): 10 s on 4 vCPUs (Intel Xeon).", "r²SCAN single point, 3 runs (14 atoms): from 15 s (196 k-points) to 18 s (200 k-points) on 4 vCPUs (AMD EPYC), summing to 49 s.", "r²SCAN relaxation (14 atoms, 81 k-points, 5 steps): 8 s on 16 vCPUs (AMD EPYC).", "r²SCAN single point with band energies (14 atoms, 100 k-points, bands at 91 k-points): 9 s on 16 vCPUs (AMD EPYC).", "r²SCAN single point with band energies (14 atoms, 100 k-points, bands at 34 k-points): 15 s on 4 vCPUs (AMD EPYC).", "Together these used 9.5 vCPU-minutes."]}}